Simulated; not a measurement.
{"formula": "C28H18Cl6", "space_group": "P-1", "property": "orbital make-up of the electronic states", "method": {"name": "r²SCAN+rVV10, with Löwdin's projections of the states", "program": "our DFT code", "known_error": "In our tests on 61 crystals, our DFT code and VASP agreed within 0.05 eV on a centre and 1 point on a share nine times in ten, but another choice of orbitals often changes a share by 10 to 60% of itself, and typically moves a centre by 0.1 eV, or by 0.3 for an early metal's d and 0.7 for a metal's p."}, "notes": ["Our DFT code projects the states on free atoms' orbitals, made orthogonal by Löwdin's method, and our own script averages over energy, so counts and shares are approximate.", "A shell's centre is the mean energy of the middle 80% of its filled states, over all its element's atoms, and its marks are the means around their 10% and 90% points. Its count includes its share of the bonds, so a formally empty shell has one too.", "Energies are from the valence-band top, and states are counted down to −12 eV, or −17 for C 2p and Cl 3p. A shell may have gaps between its marks, so its centre is a mean and needn't be a level. Weight in a distant band can pull a mark far out, and the centre too.", "The shares of the highest filled and the lowest empty state are means over any states that are degenerate with them. Those within 0.3 eV can differ, since a flatter band nearby can outweigh that state.", "The rest of the states lies in shells that aren't named, such as most elements' outer s, or in no orbital, as between the atoms.", "The remaining notes are on the crystal's structure and ground state.", "In a crystal of molecules, the gap in r²SCAN+rVV10 was typically 35 to 45% narrower than by G₀W₀ in our tests."], "values": {"filled_shells": {"C 2p": {"electrons_per_atom": 3.1, "centre_eV": null, "lower_mark_eV": null, "upper_mark_eV": -1.0}, "H 1s": {"electrons_per_atom": 0.7, "centre_eV": -5.77, "lower_mark_eV": -9.9, "upper_mark_eV": -3.1}, "Cl 3p": {"electrons_per_atom": 5.1, "centre_eV": -3.21, "lower_mark_eV": -6.7, "upper_mark_eV": -1.3}}, "shares_within_0.3_eV_of_the_valence_band_top_percent": {"C 2p": 72, "Cl 3p": 25, "H 1s": 1, "the rest": 1}, "shares_within_0.3_eV_of_the_conduction_band_bottom_percent": {"C 2p": 87, "Cl 3p": 2, "H 1s": 1, "the rest": 9}, "shares_of_the_highest_filled_state_percent": {"C 2p": 72, "Cl 3p": 25, "H 1s": 2, "the rest": 1}, "shares_of_the_lowest_empty_state_percent": {"C 2p": 88, "H 1s": 1, "Cl 3p": 1, "the rest": 10}}, "structure": {"cell": {"a": 7.666, "b": 9.055, "c": 10.222, "alpha": 66.94, "beta": 88.4, "gamma": 66.82}, "sites": [["C", "2i", -0.0006, 0.3555, 0.4244], ["C", "2i", 0.0322, 0.2068, 0.5505], ["C", "2i", 0.0678, 0.5123, 0.1797], ["C", "2i", 0.0749, 0.4892, 0.0408], ["C", "2i", 0.0995, 0.3439, 0.3103], ["C", "2i", 0.1685, 0.7638, 0.092], ["C", "2i", 0.169, 0.0446, 0.5622], ["C", "2i", 0.1996, 0.5958, 0.1947], ["C", "2i", 0.2324, 0.1788, 0.3236], ["C", "2i", 0.2677, 0.0289, 0.4492], ["C", "2i", 0.2849, 0.8454, 0.1006], ["C", "2i", 0.3512, 0.5102, 0.3068], ["C", "2i", 0.4351, 0.7566, 0.2139], ["C", "2i", 0.4699, 0.5895, 0.3167], ["H", "2i", 0.0454, 0.7834, 0.3608], ["H", "2i", 0.0541, 0.8307, 0.0017], ["H", "2i", 0.0788, 0.3929, 0.828], ["H", "2i", 0.1039, 0.5164, 0.5847], ["H", "2i", 0.2632, 0.974, 0.0192], ["H", "2i", 0.3127, 0.1654, 0.2369], ["H", "2i", 0.3728, 0.9013, 0.4593], ["H", "2i", 0.3793, 0.3791, 0.3869], ["H", "2i", 0.4099, 0.4797, 0.5976], ["Cl", "2i", 0.2209, 0.8587, 0.7219], ["Cl", "2i", 0.2991, 0.427, 0.9854], ["Cl", "2i", 0.4138, 0.146, 0.7745]], "relaxed_in": "r²SCAN+rVV10", "starting_structure": "a measured one from the Crystallography Open Database"}, "ground_state": {"method": "r²SCAN+rVV10", "program": "our DFT code", "energy_above_hull_meV_per_atom": 193, "magnetic_order": "none"}, "notes_on_the_results": {"notes": ["Part of C 2p lies far down, among the s bands, which pull its lower mark down to −11.9 eV, and can pull its centre too, which comes out at −5.34 eV, so neither is given as a value."]}, "run_times": {"this_property": ["Our DFT code, r²SCAN+rVV10 single point with density of states (52 atoms, 48 k-points, 384-point k-mesh for the density of states): 2.2 min on 16 vCPUs (AMD EPYC)."]}}